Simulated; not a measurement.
{"formula": "NaN3", "space_group": "C2/m", "property": "effective masses", "method": {"name": "r²SCAN without spin–orbit coupling or phonons, as the bare bands' conductivity masses, averaged over each edge's carriers at 300 K", "program": "The DFT code and BoltzTraP2 26.3.1", "known_error": "We have no test on bands as narrow as its holes', whose masses depend strongly on the functional, and whose real carriers often hop as small polarons, while in our tests the electrons' masses of 12 semiconductors were 8% off HSE06's."}, "notes": ["A carrier's mass is the harmonic mean over directions.", "The distance to the next band is the least at one k-point, among the states within 0.1 eV of the edge.", "Coordinates of k are in the reciprocal axes of the conventional cell.", "The remaining notes are on the crystal's structure and ground state.", "r²SCAN makes azides too stable beside N₂. So an azide can seem stable though the real one would release energy by giving off N₂.", "The gap in r²SCAN is typically 20 to 30% too narrow, by our tests."], "structure": {"cell": {"a": 6.126, "b": 3.651, "c": 5.2, "beta": 105.74}, "sites": [["Na", "2a", 0, 0, 0], ["N", "2d", 0, 0.5, 0.5], ["N", "4i", 0.3941, 0, 0.2753]], "relaxed_in": "r²SCAN", "starting_structure": "a calculated one from the Materials Project"}, "values": {"electron_mass_mₑ": 1.1, "electron_masses_by_direction_mₑ": {"at 2° from the normal to the ab plane": 0.5, "at 2° from a": 2.2, "along b": 2.6}, "electron_density_of_states_mass_mₑ": 1.4, "effective_density_of_conduction_states_at_300_K_per_cm3": 4.1e+19, "conduction_bottom_at": "zone-boundary point k = (1, 0, −0.5)", "distance_to_the_next_conduction_band_eV": 1.51, "hole_mass_mₑ": 3.1, "hole_masses_by_direction_mₑ": {"along b": 1.9, "at 15° from [101]": 3.0, "at 5° from [10−1]": 9.1}, "hole_density_of_states_mass_mₑ": 3.7, "effective_density_of_valence_states_at_300_K_per_cm3": 1.8e+20, "valence_top_at": "zone-boundary point k = (0, 0, 0.5)", "distance_to_the_next_valence_band_eV": 0.03}, "ground_state": {"method": "r²SCAN", "program": "dft", "energy_above_hull_meV_per_atom": 0, "magnetic_order": "none"}, "run_times": {"this_property": ["r²SCAN single point with band energies, 5 runs (4 atoms, 192 k-points): from 6 s (bands at 277 k-points) to 7 s (bands at 320 k-points) on 4 vCPUs (AMD EPYC), summing to 31 s.", "BoltzTraP2, band interpolation and Boltzmann transport (4 atoms, 3 bands, 783 irreducible k-points): 27 s on 4 vCPUs (AMD EPYC).", "Together these used 3.9 vCPU-minutes."]}}